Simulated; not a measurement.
{"formula": "ScFe4Ru", "space_group": "F-43m", "property": "Mössbauer parameters", "of": {"nucleus": "99Ru"}, "method": {"name": "r²SCAN", "program": "dft", "known_error": "In our tests its isomer shifts missed 11 measured ones by 0.06 mm/s on average, of a range of 1.9."}, "notes": ["The parameters are for atoms at rest. Velocities are for the γ ray of 89.4 keV.", "The hyperfine field rests on the calculated magnetic order, leaves out its orbital and dipolar parts, which can be as large, and isn't given as a value. In our tests on two oxides, with parallel spins, it was 0.9 and 2.9 times the measured one.", "The isomer shift is against Ru metal, from the density at the nucleus by a straight line that is fitted to the measured shifts of 11 sites. Four of those are complex ions, which we calculated in salts of our own choice.", "The remaining notes are on the crystal's structure and ground state.", "r²SCAN puts the magnetic metals Cr, Fe and Co too low in energy beside many of their compounds, so one that has been made can seem unstable, most of all where that element is among its competing phases.", "r²SCAN can give a metal moments that are too large, or that the real one lacks, and can choose the wrong order."], "caution": "The crystal's structure or ground state is in some doubt; see the notes after the results.", "structure": {"cell": {"a": 6.89}, "sites": [["Sc", "4a", 0, 0, 0], ["Fe", "16e", 0.6251, 0.6251, 0.6251], ["Ru", "4c", 0.25, 0.25, 0.25]], "relaxed_in": "r²SCAN", "starting_structure": "a calculated one from the Alexandria database"}, "values": {"sites": {"Ru": {"isomer_shift_mm_per_s": -0.23, "quadrupole_coupling_mm_per_s": 0, "contact_hyperfine_field_T": null}}}, "ground_state": {"method": "r²SCAN", "program": "dft", "energy_above_hull_meV_per_atom": 88, "magnetic_order": "ferromagnetic"}, "notes_on_the_results": {"notes": ["At Ru the calculation gives a contact hyperfine field of −48.2 T, counted as positive along the crystal's net spin moment.", "By Löwdin's projections, Ru's d orbitals hold 7.46 electrons. These counts move charge from anions to cations, so they compare only between sites with like neighbours, and to about 0.03 electron.", "The remaining notes are on the crystal's structure and ground state.", "The ground state leaves out spin–orbit coupling, which is strong on Ru, and can change or remove the moments, and with them the order and any gap."]}, "run_times": {"this_property": ["r²SCAN single point with electric field gradients (6 atoms, 17×17×17 k-mesh, spin-polarised): 46 s on 16 vCPUs (Intel Xeon).", "r²SCAN single point with electric field gradients (6 atoms, 13×13×13 k-mesh, spin-polarised): 68 s on 4 vCPUs (Intel Xeon).", "r²SCAN single point (6 atoms, 10×10×10 k-mesh, spin-polarised): 52 s on 4 vCPUs (Intel Xeon).", "Together these used 20 vCPU-minutes."]}}